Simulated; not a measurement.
{"formula": "C6H4BrNO", "space_group": "P2_1/c", "property": "relaxed structure and formation energy", "method": {"name": "r²SCAN+rVV10", "program": "dft", "known_error": "On molecular and organic crystals with hydrogen in our tests, none with a Hubbard U, it put 14 formation energies 0.1 eV per atom below their measured enthalpies, and made volumes 5% too small, on average. Its competing phases and elements may have used any of our builds. Put on one zero, their energies agreed within 0.13 meV per atom in nine of ten, but about one magnetic run in fifty ended in another state."}, "notes": ["The hull is built from a list of measured and predicted phases of these elements, in the same method. Most of those were relaxed by a learned potential and then loosely by DFT, which in a few left the potential's cell as it was.", "The formation energy leaves out zero-point energy, which matters with so much hydrogen.", "The cohesive energy is relative to free atoms, and not to free molecules.", "An organic compound can lie far above the hull and still keep, since its bonds change only over high barriers.", "The groups are judged by their atoms' distances, and leave out bonds to metals.", "A label such as C1 counts that element's sites, in the structure's order.", "The formation energy is relative to graphite, H₂ molecules, O₂ molecules, N₂ molecules and solid Br₂.", "In a crystal of molecules, the gap in r²SCAN+rVV10 was typically 35 to 45% narrower than by G₀W₀ in our tests."], "values": {"formation_energy_eV_per_atom": -0.07, "energy_above_hull_meV_per_atom": 367, "cohesive_energy_eV_per_atom": 5.05, "band_gap_eV": 2.9, "gap_is_direct": false, "least_direct_gap_eV": 2.93, "density_g_per_cm3": 2.05, "volume_Å3_per_atom": 11.59, "magnetic_order": "none", "covalent_groups_of_non_metals_per_formula_unit": {"C6H4BrNO": 1}, "dimensions_of_bonding": 0, "is_polar": false, "nearest_neighbours_Å": {"C–H": 1.08, "C–O": 1.21, "C–N": 1.31, "C–Br": 1.92}, "neighbours": {"C1": "1 H at 1.10 Å, 1 O at 1.21 Å and 1 C at 1.48 Å (O–C–C 123°)", "C2": "1 N at 1.35 Å and 2 C at 1.39 and 1.48 Å", "C3, C4 and C6": "1 H at 1.08 to 1.09 Å and 2 C at 1.39 Å (C–C–C 117 to 119°)", "C5": "1 N at 1.31 Å, 1 C at 1.39 Å (N–C–C 125°) and 1 Br at 1.92 Å", "H1, H2, H3 and H4": "1 C at 1.08 to 1.10 Å", "O": "1 C at 1.21 Å", "N": "2 C at 1.31 and 1.35 Å (117° apart)", "Br": "1 C at 1.92 Å"}, "lowest_mixture_of_other_formulas": [{"formula": "NH4Br", "space_group": "P-43m", "share_of_atoms": 0.462, "formation_energy_eV_per_atom": -0.6, "structure_is_from": "the Materials Project"}, {"formula": "C", "share_of_atoms": 0.423}, {"formula": "CO2", "space_group": "Pa-3", "share_of_atoms": 0.115, "formation_energy_eV_per_atom": -1.384, "structure_is_from": "the Materials Project"}], "energy_above_that_mixture_meV_per_atom": 367}, "measured": ["Measured at 290 K: a = 15.060 Å, b = 6.290 Å, c = 6.908 Å and β = 95.57° (Zhang et al., Acta Crystallographica E, 2006; COD 2208827). The relaxed volume is 7.5% smaller. In the measured cell, the relaxed fractional coordinates put every atom but H within 0.09 Å of its measured place, and every H within 0.23 Å. A measured place of H is often rough, above all where it was found with X-rays, which hardly see H and put it too near the atom that it is bonded to.", "Measured: volume 12.52 Å³/atom (290 K, diffraction)."], "structure": {"cell": {"a": 15.007, "b": 6.179, "c": 6.556, "beta": 97.51}, "sites": [["C", "4e", 0.078, 0.1444, 0.1495], ["C", "4e", 0.1615, 0.2278, 0.65], ["C", "4e", 0.1611, 0.0031, 0.6404], ["C", "4e", 0.2431, 0.6033, 0.1462], ["C", "4e", 0.3132, 0.2417, 0.6679], ["C", "4e", 0.3217, 0.0174, 0.6606], ["H", "4e", 0.0884, 0.5321, 0.6647], ["H", "4e", 0.0978, 0.5825, 0.1302], ["H", "4e", 0.246, 0.7212, 0.641], ["H", "4e", 0.3868, 0.5591, 0.1653], ["O", "4e", 0.0037, 0.2247, 0.1347], ["N", "4e", 0.2373, 0.1535, 0.1635], ["Br", "4e", 0.4191, 0.0821, 0.1878]], "relaxed_in": "r²SCAN+rVV10", "before_relaxation": {"source": "a measured one from the Crystallography Open Database", "space_group": "P2_1/c", "cell": {"a": 15.06, "b": 6.29, "c": 6.908, "beta": 95.57}, "sites": [["C", "4e", 0.0795, 0.155, 0.1459], ["C", "4e", 0.1636, 0.2225, 0.6504], ["C", "4e", 0.1653, 0.004, 0.6436], ["C", "4e", 0.2455, 0.5974, 0.149], ["C", "4e", 0.3132, 0.2411, 0.6645], ["C", "4e", 0.3219, 0.0213, 0.6587], ["H", "4e", 0.094, 0.508, 0.649], ["H", "4e", 0.107, 0.586, 0.133], ["H", "4e", 0.254, 0.74, 0.648], ["H", "4e", 0.375, 0.542, 0.15], ["O", "4e", 0.0065, 0.236, 0.1333], ["N", "4e", 0.2378, 0.1588, 0.16], ["Br", "4e", 0.4177, 0.0876, 0.1784]]}}, "notes_on_the_results": {"notes": ["DFT reaches this structure both by itself and after a learned potential has taken the relaxation's first steps. No distortion of lower symmetry was looked for, except any that an order of spins or orbitals brings, so the crystal may be unstable against one.", "Its volume ends 7% smaller than in the measured structure from which it began. The calculation leaves out thermal and zero-point expansion.", "The strongest bonds, judged by their lengths, form separate C₆H₄ONBr groups, and the shortest contact between those is H–N at 2.32 Å. Between atoms other than H it is C–O at 3.09 Å.", "Learned potentials relaxed some other structures of this formula and put them higher, and DFT didn't calculate them. The nearest is in space group P2_1, and is estimated to lie about 140 meV per atom higher.", "The relaxed crystal is itself among the listed phases, and the Materials Project or the COD lists a sample in its space group.", "No moments survive from a start with parallel spins.", "The band gap is indirect, from the zone-boundary point k = (0, 0.5, 0.5) to the zone-boundary point k = (0.5, 0, 0). The least direct gap lies at the zone-boundary point k = (0, 0.5, 0.5). Here k is in the reciprocal axes of the conventional cell."]}, "run_times": {"relaxation_and_ground_state": ["The learned potential PET-MAD, first guess at the structure, which DFT may not use (52 atoms): 28 s on 4 vCPUs (Intel Xeon).", "r²SCAN+rVV10 single point, 2 runs (52 atoms, 18 k-points, spin-polarised): 13 to 14 s each on 16 vCPUs (AMD EPYC).", "r²SCAN+rVV10 relaxation, 5 runs (52 atoms): from 10 s (18 k-points, 2 steps) to 19 s (18 k-points, 13 steps) on 16 vCPUs, summing to 78 s.", "r²SCAN+rVV10 single point with band energies, 2 runs (52 atoms, 18 k-points): 18 s (bands at 41 k-points) and 20 s (bands at 57 k-points) on 16 vCPUs (AMD EPYC).", "Together these used 40 vCPU-minutes."]}}